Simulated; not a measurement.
{"formula": "Ti2Ir5ZnB2", "space_group": "P4/mbm", "property": "electric field gradients and quadrupole couplings", "method": {"name": "r²SCAN", "program": "dft", "known_error": "These runs use the DFT code's usual PAW data, as the ground state did."}, "notes": ["The gradients are for atoms at rest. Vzz is the tensor's principal value of largest size. A coupling is the size of eQVzz/h, for the isotope's tabulated quadrupole moment Q (Stone, IAEA, INDC(NDS)-0833, 2021). A site's number counts its element's sites in the structure's order.", "Spin–orbit coupling is left out, which can move the gradients at and beside Ir. In our tests it moved some heavy elements' by next to nothing, and Bi's in Bi₂Se₃ by over half.", "The gradients are those of the magnetic state, whose order, uneven filling of the orbitals or slight distortion can give a site a gradient or an asymmetry that the structure's symmetry forbids. Where it makes a site's atoms differ, the largest is given. An NQR line leaves out the hyperfine field of that order, which would split it."], "caution": "Some of these results are doubtful; see the notes after them.", "structure": {"cell": {"a": 9.248, "c": 2.981}, "sites": [["Ti", "4g", 0.1765, 0.6765, 0], ["Ir", "2c", 0, 0.5, 0.5], ["Ir", "8j", 0.071, 0.2154, 0.5], ["Zn", "2a", 0, 0, 0], ["B", "4g", 0.3738, 0.8738, 0]], "relaxed_in": "r²SCAN", "starting_structure": "a calculated one from the Alexandria database"}, "values": {"sites": {"Ti": {"Vzz_1e21_V_per_m2": -3.49, "asymmetry": 0.99, "isotope": "49Ti", "quadrupole_coupling_size_MHz": 20.8, "highest_NQR_line_MHz": 3.99}, "Ir1": {"Vzz_1e21_V_per_m2": 14.8, "asymmetry": 0.41, "Vzz_axis": "along c", "isotope": "191Ir", "quadrupole_coupling_size_MHz": 292, "highest_NQR_line_MHz": 150}, "Ir2": {"Vzz_1e21_V_per_m2": -6.12, "asymmetry": 0.93, "Vzz_axis": "at right angles to c", "isotope": "191Ir", "quadrupole_coupling_size_MHz": 121, "highest_NQR_line_MHz": 68.4}, "Zn": {"Vzz_1e21_V_per_m2": 1.49, "asymmetry": 0.03, "isotope": "67Zn", "quadrupole_coupling_size_MHz": 4.41, "highest_NQR_line_MHz": 1.32}, "B": {"Vzz_1e21_V_per_m2": 0.38, "asymmetry": 0.75, "isotope": "11B", "quadrupole_coupling_size_MHz": 0.373, "highest_NQR_line_MHz": 0.203}}}, "ground_state": {"method": "r²SCAN", "program": "dft", "energy_above_hull_meV_per_atom": 30, "magnetic_order": "antiferromagnetic", "kind_of_order_is_decided_in_this_method": false}, "notes_on_the_results": {"notes": ["By Löwdin's projections in the DFT code, Ir1's d orbitals hold 7.87 electrons, and dxy + dx²−y² − (dxz + dyz)/2 − dz² is +0.02, with z along the axis of Vzz; Ir2's d orbitals hold 8.02 electrons, and dxy + dx²−y² − (dxz + dyz)/2 − dz² is +0.04, with z along the axis of Vzz. These counts move charge from anions to cations, so they compare only between sites with like neighbours, and to about 0.03 electron. A positive imbalance makes Vzz more positive, but uneven p orbitals, which aren't counted, often outweigh it.", "The gradient at Ir1 and Ir2 is less sure than the known error says.", "At Ti, Zn and B, a coarser mesh of k-points may change the gradient by up to a quarter, or by 0.04 × 10²¹ V/m² where it is small.", "Where the asymmetry is near 1, Vzz's sign and axis say little.", "The remaining notes are on the crystal's structure and ground state.", "The magnetic order is undecided, since the lowest states are too close to rank with confidence. DFT often gives a metal weak moments that the real one lacks, so this one's may not be real."]}, "run_times": {"this_property": ["r²SCAN single point with electric field gradients (20 atoms, 700 k-points, spin-polarised): 5.2 min on 16 vCPUs (Intel Xeon).", "r²SCAN single point with electric field gradients on a coarser k-mesh as a check (20 atoms, 352 k-points, spin-polarised): 2.3 min on 16 vCPUs (Intel Xeon).", "r²SCAN single point (20 atoms, 352 k-points, spin-polarised): 4.2 min on 16 vCPUs (Intel Xeon).", "Together these used 3.1 vCPU-hours."]}}